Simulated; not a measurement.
{"formula": "Cd4SeS3", "space_group": "Pmn2_1", "property": "point defect", "of": {"defect": "Li on Cd's site", "site": ["Cd", "2a", 0, 0.163, 0]}, "method": {"name": "DD-RSH-CAM supercell at one k-point, with the atoms held where r²SCAN+rVV10 left them after a search in PBEsol, and corrected for its size", "program": "VASP 6.6.1, with our DFT code for the band gap and the permittivities, and pydefect 0.10.1 for the correction", "known_error": "Four deep acceptors' levels were 0.4 to 1.2 eV deeper than measured."}, "notes": ["This Li has no valence electron left to give once the defect's charge is −1, so at +1 the further holes are on the host's atoms. Only the nearest neighbours are listed, so longer bonds may be left out.", "The remaining notes are on the crystal's structure and ground state.", "The gap in r²SCAN+rVV10 is typically 20 to 30% too narrow, by our tests."], "caution": "Some of these results are doubtful; see the notes after them.", "structure": {"cell": {"a": 8.371, "b": 7.25, "c": 6.812}, "sites": [["Cd", "2a", 0, 0.163, 0], ["Cd", "2a", 0, 0.8217, 0.4838], ["Cd", "4b", 0.2439, 0.6624, 0.9828], ["Se", "2a", 0, 0.1649, 0.6116], ["S", "2a", 0, 0.8295, 0.1113], ["S", "4b", 0.2491, 0.3342, 0.1104]], "relaxed_in": "r²SCAN+rVV10", "starting_structure": "a calculated one from the Alexandria database"}, "values": {"host_band_gap_eV": 2.61, "stable_charges": [1, -1], "further_charges_may_be_stable": true, "transition_levels": [{"charges": "+1/-1", "above_valence_band_eV": 0.6, "below_conduction_band_eV": 2.02}]}, "ground_state": {"method": "r²SCAN+rVV10", "program": "our DFT code", "energy_above_hull_meV_per_atom": 2, "magnetic_order": "none"}, "notes_on_the_results": {"notes": ["Charges from +1 to −1 were calculated, in a supercell of 48 atoms whose images lie 9.9 Å apart. There, at one mean-value k-point, away from Γ, VASP relaxed twelve defect structures with PBEsol, and then, with r²SCAN+rVV10, the best at each charge that the defect held. A relaxation stops, often at its first step in the second functional, once it is predicted to gain under 4 meV more in the first or 8 meV in the second, and that gain is counted. One that runs out of steps may have up to 50 meV left. The size correction (after Kumagai and Oba) uses a static permittivity of 8.8 to 9.4 by axis. Of three sites it is on the one that is lowest at a charge of −1, by 0.01 and 0.01 eV in PBEsol. Its other charges were started only there, and on another site its levels may differ.", "VASP then ran DD-RSH-CAM on three of the defect's structures and on the perfect cell, with the atoms held. Those are the states that were stable in r²SCAN or might become so, and the hybrid hasn't tested any other charge. The valence-band top is the perfect cell's highest level, moved by r²SCAN's step from its k-point to the true top, and the gap of 2.6 eV is DD-RSH-CAM's by our DFT code. DD-RSH-CAM's share of exact exchange falls from 100% at short range to 18% at long range, which is the inverse of the crystal's electronic permittivity, and is half way between at 0.4 Å.", "As the Fermi level rises through the gap, the defect's charge goes from +1 to −1. (+1/−1) lies 0.60 eV above the valence-band top and 2.02 eV below the conduction-band bottom. It takes more than one electron at once (negative U), and there the charge 0 lies 0.20 eV higher.", "Counting from the valence-band top, the study from r²SCAN+rVV10's energies, in HSE06's gap of 2.0 eV, has (0/−1) at 0.32 eV. That puts (0/−1) 1.72 eV below HSE06's conduction-band bottom. That study's energy at a charge of 0 isn't plain r²SCAN's, whose self-interaction tends to spread a carrier. The trapped hole's energy is taken from its orbital, as calculated in the same structure without that carrier.", "At a charge of −1, it has 3 S at 2.45 Å and 1 Se at 2.57 Å, where Cd had 3 S at 2.54 Å and 1 Se at 2.65 Å. At a charge of +1, it has 3 S at 2.29 to 2.40 Å and 1 Se at 2.43 Å, where Cd had 3 S at 2.54 Å and 1 Se at 2.65 Å, and lies 0.4 Å off the site, and 2 S atoms have moved 1.1 Å off their sites, and two S have formed a bond of 2.12 Å.", "With self-interaction taken out, the study in r²SCAN traps a hole 0.32 eV from the valence-band top, at a charge of 0. Methods can differ by half an eV or more on such a carrier, even on one structure.", "No starting structure put a second hole into the first one's distortion, so a state with two may lie lower than any here, which would deepen its level or add one."]}, "run_times": {"this_property": ["Our DFT code, r²SCAN DFPT permittivity and Born charges with their ground state (16 atoms, 72 k-points, further k-points of its own for the field's response): 4.4 min on 16 vCPUs (Intel Xeon).", "Our DFT code, RPA@r²SCAN dielectric matrix at one q-point with its ground state (16 atoms, 2 k-points, 1,725 empty bands, 150 eV screening cutoff): 61 s on 16 vCPUs (AMD EPYC).", "Our DFT code, DD-RSH-CAM single point (16 atoms, 32 k-points): 6.2 min on 16 vCPUs (Intel Xeon).", "Our DFT code, r²SCAN single point, 2 runs (16 atoms): 15 s (24 k-points) and 40 s (96 k-points) on 4 vCPUs (AMD EPYC).", "Our DFT code, r²SCAN single point with band energies (16 atoms, 24 k-points, bands at 72 k-points): 18 s on 16 vCPUs (AMD EPYC).", "Our DFT code, r²SCAN single point with band energies (16 atoms, 24 k-points, bands at 5 k-points): 21 s on 4 vCPUs (AMD EPYC).", "Our DFT code, HSE06 single point (16 atoms, 36 k-points): 2.8 min on 16 vCPUs (AMD EPYC).", "Our DFT code, r²SCAN single point with band energies (16 atoms, 54 k-points, bands at 4 k-points): 33 s on 4 vCPUs (Intel Xeon Platinum 8259CL).", "Our DFT code, r²SCAN DFPT Γ-point phonons, permittivity and Born charges with their ground state (16 atoms, 36 k-points, 100-point k-mesh for the density and further k-points of its own for the field's response): 7.2 min on 4 vCPUs (Intel Xeon 6975P-C).", "pydefect, finite-size charge corrections, 20 runs: 2 to 3 s each on 4 vCPUs, summing to 41 s.", "Its runs, timed or not, include those on the perfect crystal, and the semilocal search for the defect's structures."]}}